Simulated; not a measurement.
{"step": "NH3* + F* → NH2* + HF*", "face": "Al₃Ta(110)", "about": "Part of a network of reactions for the thermal atomic layer deposition of Al3Ta on itself. The slab was cut from the crystal at rev-vdW-DF2's lattice (a = 3.846, c = 8.550 Å), and is 8.1 Å thick, with its lowest 57% of atoms held and Al outermost. In rev-vdW-DF2 it had the lowest surface energy of 23 endings of 9 low-index faces that aren't polar, each in its smallest cell, at chemical potentials midway between those of the film's equilibria with its two neighbouring solids. In rev-vdW-DF2's tests of this slab with Cl, CO and an adatom, a finer k-mesh than the energies' moved an energy of adsorption by up to 0.01 eV (0.7%), a wider cell (where the site was the same) by 0.01 eV (0.6%), and more held layers by 0.04 eV (2.3%), where the percentages are of those energies' mean size.", "method": "Plane-wave PAW DFT in our DFT code. rev-vdW-DF2 made the structures and vibrations, from starts that learned potentials proposed, and r²SCAN+rVV10, optB88-vdW and RPBE are single points on those structures. optB88-vdW is close kin to rev-vdW-DF2, so their agreement shows little, and RPBE has no dispersion, so it binds large fragments too weakly. A star marks what is adsorbed. Each fragment is alone in its cell on a clean face, where a film that grows is crowded and rough. Energies are electronic, with no zero-point energy unless they say so. The slab is Al66Ta18, with its lowest 48 atoms held, in a cell of 1.40 nm² by 25 Å, with a dipole correction. Its k-mesh is 2×2 shifted for structures and 3×3 for energies, which are extrapolated from a Gaussian smearing of 0.2 eV. Each energy had a search for lower electronic states. rev-vdW-DF2's also tested for a magnet, and the other methods have spin only where it found one. Wavenumbers are with the slab held still, so by the reduced mass the stretch of a bond to one of its atoms is too low, by up to about half where that atom is much the lighter. Reactants and products are each at their lowest found, and apart, from runs that aren't among those timed here. Atoms count as bonded within 1.22 times the sum of their covalent radii plus 0.1 Å, and hollows of different stacking aren't told apart.", "search": "The learned potential PET-MAD began 18 scans and 40 guesses with the bonds half made, and refined the lowest, which it also tried at 24 other places. Another learned potential climbed from 32 copies of the lowest tops. DFT tried 4 of the lowest paths, and a lower one may exist. Moves between sites and conformers are taken to be faster than the step. One calculator jumped between all these structures, which is the likely cause of any warning on its trajectory's energy.", "known_errors": ["Against 15 barriers of small molecules on Ru, Rh, Ir and NiAl, derived from measurements (three are those of functionals that match molecular beams, one of them RPBE), the mean absolute error was 0.41 eV (46% of the mean size) in rev-vdW-DF2, 0.50 (55%) in r²SCAN+rVV10, 0.35 (39%) in optB88-vdW and 0.16 (18%) in RPBE. On average rev-vdW-DF2 put the 7 from the gas 0.56 eV (77%) too low, the 5 splittings on the surface 0.29 eV (31%) too low and the 3 recombinations 0.28 eV (22%) too high. In rev-vdW-DF2, 29 differences between them of over 0.2 eV (0.87 on average) were 58% off, and 86% had the right sign. So rev-vdW-DF2 missed our pass mark (0.2 eV and 25%, with differences under 50% off and 85% right in sign). RPBE met it. Trends between faces are barely tested. No measured case had a halogen, a precursor or a large ligand, or was on Mo or a silicide.", "A random 162 steps were searched again on PET-MAD alone, about three times as hard and from another seed. In rev-vdW-DF2 its top was over 0.1 eV lower (about 14% of a typical barrier) in 24, and that much higher in 11. Only 10 of the lower ones were converged saddles that lead to the products, and those were at most 0.5 eV lower.", "As a test of the program alone, VASP made r²SCAN+rVV10 single points on the same structures for 1099 steps of smaller fragments without spin. Its barriers differed from our DFT code's by a mean 0.004 eV (0.6% of their mean size), and by at most 0.03."], "outcome": "The top is a saddle that was converged on DFT's forces, with a negative curvature along its mode. DFT relaxations from its two sides gave the structures before and after it. Those could stop at 0.05 eV/Å, so either may be a shelf and no true minimum.", "top_above_the_reactants_eV": {"rev-vdW-DF2": 1.4, "r²SCAN+rVV10": 1.53, "optB88-vdW": 1.44, "RPBE": 1.36, "range": "0.17 eV, 12% of their mean size (0.13 eV without RPBE)"}, "reaction_energy_eV": {"rev-vdW-DF2": 1.05, "r²SCAN+rVV10": 1.13, "optB88-vdW": 1.08, "RPBE": 0.97, "range": "0.16 eV, 15% of their mean size (0.08 eV without RPBE)", "signs": "agree"}, "rates": {"about": "By transition-state theory, at kT/h over the highest in free energy of the top and the two sides, with no tunnelling, diffusion or count of equivalent paths. Where two fragments meet, a constant is per site, and is to be multiplied by both coverages. The adsorbate's atoms vibrate harmonically on a rigid slab, with imaginary modes and those under 50 cm⁻¹ raised to that, which understates the entropy of what is loosely bound.", "°C": [200, 300, 400], "forward": {"rev-vdW-DF2_zero_point_change_to_the_top_eV": -0.07, "rev-vdW-DF2_prefactor_over_the_top_at_300_°C_per_s": "2.1e+12", "log10_rate_constant_per_s": {"rev-vdW-DF2": [-1.9, 0.6, 2.4], "r²SCAN+rVV10": [-3.2, -0.5, 1.4], "optB88-vdW": [-2.2, 0.4, 2.2], "RPBE": [-1.4, 1.0, 2.7], "range": [1.8, 1.5, 1.3], "range_without_RPBE": [1.3, 1.1, 1.0]}}, "backward": {"rev-vdW-DF2_zero_point_change_to_the_top_eV": 0.01, "rev-vdW-DF2_prefactor_over_the_top_at_300_°C_per_s": "1.4e+12", "log10_rate_constant_per_s": {"rev-vdW-DF2": [8.3, 8.9, 9.4], "r²SCAN+rVV10": [7.9, 8.6, 9.1], "optB88-vdW": [8.3, 9.0, 9.4], "RPBE": [8.0, 8.7, 9.2], "range": [0.4, 0.4, 0.3], "range_without_RPBE": [0.4, 0.4, 0.3]}}}, "in_rev-vdW-DF2": {"apart": {"NH3*": "N to 1 Al", "F*": "F to 2 Al", "HF*": "no bond to the slab", "NH2*": "N to 2 Al"}, "along_the_path": {"before": {"eV_against_the_top_on_the_structures_mesh": -1.71, "parting_N1–H2_Å": 1.04, "forming_H2–F5_Å": 1.78, "bonded": "N to 1 Al; F to 1 Al"}, "top": {"eV_against_the_top_on_the_structures_mesh": 0.0, "parting_N1–H2_Å": 1.84, "forming_H2–F5_Å": 0.98, "bonded": "N to 2 Al"}, "after": {"eV_against_the_top_on_the_structures_mesh": -0.45, "parting_N1–H2_Å": 3.25, "forming_H2–F5_Å": 0.96, "bonded": "N to 2 Al"}}, "at_the_top": {"bonds_to_the_slab_Å": {"N1–Al(s)": [1.93, 2.5]}, "own_bonds_Å": {"N1–H3": 1.02, "N1–H4": 1.02, "H2–F5": 0.98}, "bader_charge_e": -0.89, "bader_charges_e": {"N1": -1.5, "H2": 0.66, "H3": 0.36, "H4": 0.36, "F5": -0.77}, "work_function_eV": {"clean": 4.01, "with_it": 3.97}, "largest_move_of_a_slab_atom_Å": 0.07, "wavenumbers_cm-1": "167i 53 95 121 140 447 555 575 595 864 892 1485 3023 3349 3453", "structure_Å": "N1 0.00 0.00 1.77; H2 1.73 -0.19 2.36; H3 -0.13 0.86 2.31; H4 -0.32 -0.80 2.32; F5 2.69 -0.32 2.52; Al(s) -1.82 -0.17 0.06; Al(s) 0.86 -0.15 0.05"}}, "notes_on_the_results": {"doubts": ["The minimum just before the top, with the reactants side by side, lies 0.31 eV below them apart, so the barrier from there is that much higher."]}, "run_times": ["a search for a fragment's poses with the learned potential PET-MAD (88 atoms): 133 s on 16 vCPUs (Intel Xeon).", "a search for a step's saddles with the learned potential PET-MAD (89 atoms): 906 s on 16 vCPUs (Intel Xeon).", "rev-vdW-DF2 search for a saddle and its ends in our DFT code, with the learned potential PET-MAD choosing the steps, 2 runs (89 atoms): 648 to 750 s each on 16 vCPUs (AMD EPYC, Intel Xeon).", "rev-vdW-DF2 relaxation of a slab in our DFT code (84 atoms): 35 s on 16 vCPUs (AMD EPYC).", "rev-vdW-DF2 single point on a slab in our DFT code, with a search for lower electronic states, 3 runs (84 to 89 atoms): 18 to 240 s each on 16 vCPUs (AMD EPYC).", "r²SCAN+rVV10 single point on a slab in our DFT code, with a search for lower electronic states, 2 runs (84 to 89 atoms): 117 to 126 s each on 16 vCPUs (AMD EPYC).", "optB88-vdW single point on a slab in our DFT code, with a search for lower electronic states, 2 runs (84 to 89 atoms): 29 to 190 s each on 16 vCPUs (AMD EPYC, Intel Xeon).", "RPBE single point on a slab in our DFT code, with a search for lower electronic states, 2 runs (84 to 89 atoms): 28 to 33 s each on 16 vCPUs (AMD EPYC).", "searches for saddles and their ends with a learned potential, and not DFT (89 atoms): 41 s on one shared H100.", "rev-vdW-DF2 force constants of an adsorbate by finite differences in our DFT code (89 atoms): 490 s on 16 vCPUs (AMD EPYC)."]}